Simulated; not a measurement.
{"formula": "Nb5Ru4Si4", "space_group": "I4/m", "property": "electric field gradients and quadrupole couplings", "method": {"name": "r²SCAN", "program": "dft", "known_error": "In our tests on 74 crystals, 83 quadrupole couplings of various elements lay typically 10% from the measured ones, and within 25% four times in five, though small ones can be far off."}, "notes": ["The gradients are for atoms at rest. Vzz is the tensor's principal value of largest size. A coupling is the size of eQVzz/h, for the isotope's tabulated quadrupole moment Q (Stone, IAEA, INDC(NDS)-0833, 2021). A site's number counts its element's sites in the structure's order."], "caution": "Some of these results are doubtful; see the notes after them.", "structure": {"cell": {"a": 10.299, "c": 3.699}, "sites": [["Nb", "2a", 0, 0, 0], ["Nb", "8h", 0.2996, 0.375, 0], ["Ru", "8h", 0.1028, 0.5785, 0], ["Si", "8h", 0.0613, 0.2488, 0]], "relaxed_in": "r²SCAN", "starting_structure": "a calculated one from the Alexandria database"}, "values": {"sites": {"Nb1": {"Vzz_1e21_V_per_m2": 5.83, "asymmetry": 0.0, "Vzz_axis": "along c", "isotope": "93Nb", "quadrupole_coupling_size_MHz": 45.1, "highest_NQR_line_MHz": 7.52}, "Nb2": {"Vzz_1e21_V_per_m2": 3.22, "asymmetry": 0.6, "Vzz_axis": "along c", "isotope": "93Nb", "quadrupole_coupling_size_MHz": 25.0, "highest_NQR_line_MHz": 4.04}, "Ru": {"Vzz_1e21_V_per_m2": 3.64, "asymmetry": 0.3, "isotope": "101Ru", "quadrupole_coupling_size_MHz": 40.5, "highest_NQR_line_MHz": 11.9}, "Si": {"Vzz_1e21_V_per_m2": 1.3, "asymmetry": 0.21}}}, "ground_state": {"method": "r²SCAN", "program": "dft", "energy_above_hull_meV_per_atom": 56, "magnetic_order": "none"}, "notes_on_the_results": {"notes": ["By Löwdin's projections, Nb1's d orbitals hold 4.34 electrons, and dxy + dx²−y² − (dxz + dyz)/2 − dz² is +0.11, with z along the axis of Vzz; Nb2's d orbitals hold 4.30 electrons, and dxy + dx²−y² − (dxz + dyz)/2 − dz² is +0.04, with z along the axis of Vzz. These counts move charge from anions to cations, so they compare only between sites with like neighbours, and to about 0.03 electron. A positive imbalance makes Vzz more positive, but uneven p orbitals, which aren't counted, often outweigh it.", "At Ru and Si, a coarser mesh of k-points may change the gradient by up to a quarter, or by 0.04 × 10²¹ V/m² where it is small."]}, "run_times": {"this_property": ["r²SCAN single point with electric field gradients, 2 runs (13 atoms): 14 s (648 k-points) and 17 s (1,029 k-points) on 16 vCPUs (Intel Xeon).", "r²SCAN single point (13 atoms, 648 k-points): 25 s on 16 vCPUs (Intel Xeon).", "Together these used 15 vCPU-minutes."]}}